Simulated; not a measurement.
{"formula": "Ca3RhPd2", "space_group": "Cmmm", "property": "Bader charges", "method": {"name": "r²SCAN, with Bader's analysis of the density", "program": "our DFT code", "known_error": "In our tests on over 100 crystals, our DFT code's and VASP's mean charges of an element differed by 0.01 e in the median, and by about 0.3 e at most, in perchlorates, where our DFT code's match a calculation with all the electrons."}, "notes": ["A Bader charge is not an oxidation state: in a salt it's usually smaller, and in an alloy it also counts how the atoms share the space.", "Our own script averages the atoms' charges, and gives any maximum of the density on a bond between two like atoms of a non-metal or metalloid to those atoms.", "Electrons between the atoms, as in an electride, count as an atom's unless the density has a maximum there."], "values": {"mean_charges_e": {"Ca": 1.31, "Rh": -1.42, "Pd": -1.25}, "mean_basin_volumes_Å3": {"Ca": 13.1, "Rh": 28.6, "Pd": 28.3}}, "structure": {"cell": {"a": 4.919, "b": 14.724, "c": 6.879}, "sites": [["Ca", "4k", 0, 0, 0.2462], ["Ca", "8n", 0, 0.3315, 0.2445], ["Rh", "4i", 0, 0.1661, 0], ["Pd", "2b", 0.5, 0, 0], ["Pd", "2c", 0.5, 0, 0.5], ["Pd", "4j", 0, 0.1653, 0.5]], "relaxed_in": "r²SCAN", "starting_structure": "a calculated one from the Alexandria database"}, "ground_state": {"method": "r²SCAN", "program": "our DFT code", "energy_above_hull_meV_per_atom": 56, "magnetic_order": "none"}, "run_times": {"this_property": ["Our DFT code, r²SCAN single point with Bader charges (12 atoms, 360 k-points): 13 s on 16 vCPUs (AMD EPYC)."]}}